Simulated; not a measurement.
{"formula": "CsInSb", "space_group": "C2/m", "property": "electric field gradients and quadrupole couplings", "method": {"name": "r²SCAN+rVV10", "program": "dft", "known_error": "In our tests on 74 crystals, 83 quadrupole couplings of various elements lay typically 10% from the measured ones, and within 25% four times in five, though small ones can be far off."}, "notes": ["The gradients are for atoms at rest. Vzz is the tensor's principal value of largest size. A coupling is the size of eQVzz/h, for the isotope's tabulated quadrupole moment Q (Stone, IAEA, INDC(NDS)-0833, 2021).", "Spin–orbit coupling is left out, which can move the gradients at and beside In and Sb. In our tests it moved some heavy elements' by next to nothing, and Bi's in Bi₂Se₃ by over half."], "caution": "Some of these results are doubtful; see the notes after them.", "structure": {"cell": {"a": 12.305, "b": 4.667, "c": 9.224, "beta": 122.09}, "sites": [["Cs", "4i", 0.0683, 0, 0.3566], ["In", "4i", 0.3635, 0, 0.9588], ["Sb", "4i", 0.2947, 0, 0.2214]], "relaxed_in": "r²SCAN+rVV10", "starting_structure": "a guess, made by putting other elements into another crystal's structure, and relaxing or resizing it with learned potentials"}, "values": {"sites": {"Cs": {"Vzz_1e21_V_per_m2": -0.33, "asymmetry": 0.36, "isotope": "133Cs", "quadrupole_coupling_size_MHz": 0.028, "highest_NQR_line_MHz": 0.006}, "In": {"Vzz_1e21_V_per_m2": -3.91, "asymmetry": 1.0, "isotope": "115In", "quadrupole_coupling_size_MHz": 72.9, "highest_NQR_line_MHz": 11.1}, "Sb": {"Vzz_1e21_V_per_m2": -12.8, "asymmetry": 0.02, "Vzz_axis": "at 60° to its shortest bond (to In)", "isotope": "121Sb", "quadrupole_coupling_size_MHz": 169, "highest_NQR_line_MHz": 50.6}}}, "ground_state": {"method": "r²SCAN+rVV10", "program": "dft", "energy_above_hull_meV_per_atom": 0, "magnetic_order": "none"}, "notes_on_the_results": {"notes": ["By Löwdin's projections, Sb's p orbital along the axis of Vzz holds 1.30 electrons, and the two across it 1.14 each on average. These counts move charge from anions to cations, so they compare only between sites with like neighbours, and to about 0.03 electron. In our tests an imbalance of under 0.2 electron followed the gradient poorly.", "Where the asymmetry is near 1, Vzz's sign and axis say little.", "The remaining notes are on the crystal's structure and ground state.", "Learned potentials relaxed some other structures of this formula and put them higher, and DFT didn't calculate them, so one may still be lower.", "In r²SCAN+rVV10, a gap as narrow as this crystal's is often half the real one, or less."]}, "run_times": {"this_property": ["r²SCAN+rVV10 single point with electric field gradients (6 atoms, 180 k-points): 23 s on 4 vCPUs (Intel Xeon).", "r²SCAN+rVV10 single point (6 atoms, 180 k-points): 37 s on 4 vCPUs (Intel Xeon).", "Together these used 4.0 vCPU-minutes."]}}